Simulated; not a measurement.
{"formula": "V3Ru3Pt2", "space_group": "Pmmm", "property": "magnetocrystalline anisotropy and orbital moments", "method": {"name": "r²SCAN with spin–orbit coupling, in the projected form, by second variation, summed by tetrahedra", "program": "dft", "known_error": "On 20 ferromagnetic metals in our tests, given their measured structures and orders, it had the measured easy direction for 16 and the anisotropy constant within a factor of two for 10, but another order can reverse its sign. r²SCAN has no unique form for spins that can tilt. On 60 random magnets with small cells, in the DFT code but with smearing, older PAW data and coarser k-meshes, the spin–orbit part in its multicollinear form, which we trust less, differed from the projected form's by a median of 21%, and had the other sign for 6. In the projected form, second variation came within 10% of self-consistent runs for 56 of the 58 of those that had both."}, "notes": ["With so heavy an element, second variation can be a third off a self-consistent result.", "The anisotropy is for 0 K, and includes the dipolar energy. We haven't tested the orbital moments against measurements.", "An element's sites are numbered as they come in the structure.", "The remaining notes are on the crystal's structure and ground state.", "r²SCAN can give a metal moments that are too large, or that the real one lacks, and can choose the wrong order."], "structure": {"cell": {"a": 3.716, "b": 3.846, "c": 7.756}, "sites": [["V", "1a", 0, 0, 0], ["V", "2r", 0, 0.5, 0.2661], ["Ru", "1c", 0, 0, 0.5], ["Ru", "1f", 0.5, 0.5, 0], ["Ru", "1h", 0.5, 0.5, 0.5], ["Pt", "2s", 0.5, 0, 0.2488]], "relaxed_in": "r²SCAN", "starting_structure": "a calculated one from the Alexandria database"}, "values": {"anisotropy_constant_MJ_per_m3": 0.31, "anisotropy_energy_meV_per_magnetic_atom": 0.072, "easy_axis": "c", "hard_axis": "b", "direction_is_clear_of_the_k_point_error": true, "spin_magnetisation_T": 0.15, "orbital_moments_μB": {"spins along c": {"V1": -0.001, "V2": -0.004, "Ru1": 0.016, "Ru2": 0.028, "Ru3": 0.015}, "spins along a": {"V1": 0.007, "V2": 0.001, "Ru1": 0.016, "Ru2": 0.015, "Ru3": 0.017}}}, "ground_state": {"method": "r²SCAN", "program": "dft", "energy_above_hull_meV_per_atom": 46, "magnetic_order": "ferromagnetic"}, "notes_on_the_results": {"notes": ["Spin–orbit coupling is added to the collinear state by second variation. In r²SCAN the spin moments within atomic spheres are V1 1.03, V2 0.58, Ru1 −0.34, Ru2 −0.33, Ru3 −0.28 μB. The magnetic atoms are taken to be those of V1 and V2.", "The easiest direction is c. Spins along a cost 0.072 meV per magnetic atom more, and along b, the hardest, 0.083. The barrier between the first two is K = 0.314 MJ/m³, to within about 0.088 from the k-points and how they are summed.", "In meV per magnetic atom, the energy along a less that along c is made of +0.076 from spin–orbit coupling in second variation with smearing, −0.005 from removing the smearing and +0.001 from the dipolar fields between the atoms (without a sample's shape). Half the change in each element's spin–orbit energy is V +0.004, Ru −0.024, Pt +0.082. That splits what two elements cause together equally between them, and would add up to the first part if second order were exact.", "Orbital moments are means over a site's atoms, projected on orthogonalised (Löwdin) atomic orbitals, in second variation, and positive where parallel to the atom's spin.", "The anisotropy field 2|K|/M would be 5.2 T and the hardness 4.16, but no field, magnetic hardness or energy product is given as a value where μ₀M is under 0.2 T.", "The dipolar part is summed over the spin density of the run without spin–orbit coupling. It leaves out each atom's field on itself, taking an atom to be all the points that lie nearest to it. With touching spheres as the atoms, it would be +0.002 meV per magnetic atom, in place of +0.001.", "In its projected form, r²SCAN sees the spin density only along the direction that is being tested, so a tilt of the spins away from that direction has no exchange field.", "The finest k-mesh has 13,230 points. The directions' energies are summed on it by tetrahedra, which have no smearing but converge more slowly with the k-mesh. The density, the spin and orbital moments and the elements' shares have a Gaussian smearing of 0.1 eV. The PAW data and the cutoff, of 627 eV, are the defaults of the DFT code."]}, "run_times": {"this_property": ["r²SCAN single point (8 atoms, 490 k-points, spin-polarised): 41 s on 4 vCPUs (Intel Xeon).", "NumPy and SciPy, dipolar sum over the spin density: 3 s on 4 vCPUs (Intel Xeon).", "r²SCAN single point with force-theorem magnetic anisotropy, continued from the converged state, 2 runs (8 atoms, 490 k-points, spin-polarised): 5.9 min (3,920-point k-mesh for the non-self-consistent bands) and 13 min (13,230-point k-mesh for the non-self-consistent bands) on 4 vCPUs (Intel Xeon).", "Together these used 79 vCPU-minutes."]}}